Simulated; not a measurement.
{"formula": "RhPdAuSn", "space_group": "Pmmm", "property": "Mössbauer parameters", "of": {"nucleus": "197Au"}, "method": {"name": "r²SCAN", "program": "dft", "known_error": "Those of linear gold(I) were 11 to 38% too small, and those of square-planar gold(III) up to 1.9 mm/s off, most of all where the measured one is near zero."}, "notes": ["Spin–orbit coupling is left out, which can move the gradients at and beside Au and Sn. In our tests it moved some heavy elements' by next to nothing, and Bi's in Bi₂Se₃ by over half."], "structure": {"cell": {"a": 3.798, "b": 4.071, "c": 4.241}, "sites": [["Rh", "1a", 0, 0, 0], ["Pd", "1g", 0, 0.5, 0.5], ["Au", "1d", 0.5, 0, 0.5], ["Sn", "1f", 0.5, 0.5, 0]], "relaxed_in": "r²SCAN", "starting_structure": "a calculated one from the Alexandria database"}, "values": {"sites": {"Au": {"isomer_shift_mm_per_s": null, "quadrupole_splitting_mm_per_s": -1.86, "Vzz_1e21_V_per_m2": -17.2, "asymmetry": 0.34, "Vzz_axis": "along a"}}}, "ground_state": {"method": "r²SCAN", "program": "dft", "energy_above_hull_meV_per_atom": 47, "magnetic_order": "none"}, "notes_on_the_results": {"notes": ["The parameters are for atoms at rest. Velocities are for the γ ray of 77.3 keV. The splitting has the sign of eQVzz, for the ground level's tabulated quadrupole moment Q of +547 mb (Stone, IAEA, INDC(NDS)-0833, 2021).", "At Au the isomer shift comes out as +0.93 mm/s.", "By Löwdin's projections in the DFT code, Au's d orbitals hold 9.66 electrons, and dxy + dx²−y² − (dxz + dyz)/2 − dz² is −0.03, with z along the axis of Vzz. These counts move charge from anions to cations, so they compare only between sites with like neighbours, and to about 0.03 electron. A positive imbalance makes Vzz more positive, but uneven p orbitals, which aren't counted, often outweigh it.", "The isomer shift is against a source in Pt, from the density at the nucleus by a straight line that is fitted to the measured shifts of 12 sites. It misses those by nearly a fifth of their range, so the shift isn't given as a value."]}, "run_times": {"this_property": ["r²SCAN single point with electric field gradients (4 atoms, 15,120 k-points): 4.7 min on 4 vCPUs (Intel Xeon).", "r²SCAN single point with electric field gradients on a coarser k-mesh as a check (4 atoms, 5,880 k-points): 42 s on 4 vCPUs (Intel Xeon).", "r²SCAN single point (4 atoms, 3,168 k-points): 40 s on 4 vCPUs (AMD EPYC).", "Together these used 24 vCPU-minutes."]}}